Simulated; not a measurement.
{"formula": "CsLaCuCl5", "space_group": "C2/c", "property": "orbital make-up of the electronic states", "method": {"name": "r²SCAN+rVV10, with Löwdin's projections of the states", "program": "our DFT code", "known_error": "In our tests on 61 crystals, our DFT code and VASP agreed within 0.05 eV on a centre and 1 point on a share nine times in ten, but another choice of orbitals often changes a share by 10 to 60% of itself, and typically moves a centre by 0.1 eV, or by 0.3 for an early metal's d and 0.7 for a metal's p."}, "notes": ["Our DFT code projects the states on free atoms' orbitals, made orthogonal by Löwdin's method, and our own script averages over energy, so counts and shares are approximate.", "A shell's centre is the mean energy of the middle 80% of its filled states, over all its element's atoms, and its marks are the means around their 10% and 90% points. Its count includes its share of the bonds, so a formally empty shell has one too.", "Energies are from the valence-band top, and states are counted down to −12 eV, or −17 for Cs 5p, La 5d and Cl 3p. A shell may have gaps between its marks, so its centre is a mean and needn't be a level. Weight in a distant band can pull a mark far out, and the centre too.", "The shares of the highest filled and the lowest empty state are means over any states that are degenerate with them. Those within 0.3 eV can differ, since a flatter band nearby can outweigh that state.", "The rest of the states lies in shells that aren't named, such as most elements' outer s, or in no orbital, as between the atoms. Most metals' empty p shells aren't projected on, so their neighbours' counts and shares take in part of that weight.", "The empty d shell of Cs isn't projected on, so the other atoms' shares take in part of that weight.", "The d shell of La is wide enough to take in part of the neighbours' states, so its weight in the filled states can be too high.", "The f shell of La is empty in the free atom, so its count is mixed in from other states, and its weight in the filled states depends much on the projection.", "r²SCAN puts the empty f levels of La too low, so their share of the lowest empty states can be too high.", "These states are calculated without spin–orbit coupling, which would split Cs 5p.", "The remaining notes are on the crystal's structure and ground state.", "r²SCAN binds monovalent Cu in halides too weakly against divalent Cu and the metal, by 0.3 to 0.5 eV for each Cu atom in our tests against measurement. So it makes the real CuCl, CuBr and CuI unstable, and halides with less Cu too stable.", "r²SCAN+rVV10 puts Cu's and Ag's filled d levels too high, so such a compound's gap is typically 1 to 2 eV too narrow, and can close."], "structure": {"cell": {"a": 8.931, "b": 12.105, "c": 10.185, "beta": 110.52}, "sites": [["Cs", "4e", 0, 0.3608, 0.25], ["La", "4a", 0, 0, 0], ["Cu", "4e", 0, 0.6878, 0.25], ["Cl", "4e", 0, 0.0879, 0.25], ["Cl", "8f", 0.1081, 0.2071, 0.6146], ["Cl", "8f", 0.1897, 0.4145, 0.9269]], "relaxed_in": "r²SCAN+rVV10", "starting_structure": "a calculated one from the Alexandria database"}, "values": {"filled_shells": {"Cs 5p": {"electrons_per_atom": 6.0, "centre_eV": -8.12, "lower_mark_eV": -8.2, "upper_mark_eV": -7.7}, "La 5d": {"electrons_per_atom": 1.5, "centre_eV": null, "lower_mark_eV": null, "upper_mark_eV": -2.3}, "La 4f": {"electrons_per_atom": 0.2, "centre_eV": -3.15, "lower_mark_eV": -4.2, "upper_mark_eV": -0.2}, "Cu 3d": {"electrons_per_atom": 9.8, "centre_eV": -0.34, "lower_mark_eV": -2.3, "upper_mark_eV": 0.0}, "Cl 3p": {"electrons_per_atom": 5.5, "centre_eV": -3.69, "lower_mark_eV": -4.8, "upper_mark_eV": -2.7}}, "shares_within_0.3_eV_of_the_valence_band_top_percent": {"Cu 3d": 84, "Cl 3p": 12, "La 5d": 1, "La 4f": 1, "the rest": 2}, "shares_within_0.3_eV_of_the_conduction_band_bottom_percent": {"La 4f": 93, "La 5d": 4, "Cl 3p": 1, "the rest": 2}, "shares_of_the_highest_filled_state_percent": {"Cu 3d": 80, "Cl 3p": 16, "La 4f": 2, "the rest": 2}, "shares_of_the_lowest_empty_state_percent": {"La 4f": 97, "the rest": 3}}, "ground_state": {"method": "r²SCAN+rVV10", "program": "our DFT code", "energy_above_hull_meV_per_atom": 107, "magnetic_order": "none"}, "notes_on_the_results": {"notes": ["Part of La 5d lies far down, among the s bands, which pull its lower mark down to −15.8 eV, and can pull its centre too, which comes out at −5.58 eV, so neither is given as a value.", "The highest energy at which Cs 5p holds most of the states is −8.02 eV, and the next band begins 2.65 eV above that."]}, "run_times": {"this_property": ["Our DFT code, r²SCAN+rVV10 single point with density of states (16 atoms, 48 k-points, 384-point k-mesh for the density of states): 73 s on 16 vCPUs (Intel Xeon)."]}}